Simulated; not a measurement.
{"molecule": "ReO2F2", "what": "The cross section and rate for the ionisation of difluorodioxorhenium by electrons, with its polarisability, in the gas", "formula": "F2O2Re", "about": "Each species is calculated as one molecule in vacuum, in its lowest form found. Molecules are chosen to fill series, and some have never been made.", "series": ["The ions of MO2F2, in the gas", "The ions of ReOₙF2, in the gas", "The ions of ReO2Fₙ, in the gas"], "method": {"structure": "The lowest form found of the neutral, a doublet, from starts that the learned potential OrbMol-v2 proposed. It was relaxed in ωB97X-D3(BJ), in PySCF.", "cross_section": "The binary-encounter-Bethe (BEB) model of Kim and Rudd (Phys. Rev. A 50, 3954), a formula with no fitted constant, on the binding and kinetic energies of Hartree–Fock orbitals from PySCF 2.15.1. Those are in def2-TZVP. The level with the largest share (96%) of the orbital that ωB97X-D3(BJ)'s ion lacks is moved to ωB97M-V's vertical ionisation energy, as is any that lies above that, and the others keep Hartree–Fock's energies, which are often too deep. The rates depend strongly on those levels, so they're rougher than the peak. It's the total over all the ions that a collision gives, but leaves out excitation followed by autoionisation. Orbitals of like energies are listed together. Atoms beyond Ne have that basis uncontracted, and SBKJC core potentials, after Huo and Kim (Chem. Phys. Lett. 319, 576). Ionisation from those cores is left out.", "on_G₀W₀'s_levels": "The same sum, on ωB97X-D3(BJ)'s orbitals in that basis, with their binding energies from PySCF's G₀W₀ (density-fitted, by analytic continuation), and with no level moved. Each estimates a band of the photoelectron spectrum, without spin–orbit coupling, though beyond about 20 eV a real band often breaks up into satellites. Levels that DFT puts deeper than 40 eV only keep DFT's energies, and are marked so. A level's make-up is Löwdin's, in the free atoms' orbitals. Each spin has levels of its own, which only roughly stand for the ion's multiplets.", "dipole_and_polarisability": "ωB97M-V without its VV10 term, in PySCF, with all electrons in x2c-TZVPPall and diffuse functions. The polarisability is the electronic part alone, from the dipole in small static fields."}, "checks_against_measurements": ["On 1 measured peak cross section of a transition metal's compound, BEB on Hartree–Fock's levels is off by 0.30 Å² (2.0%), but that is too few to judge. BEB on G₀W₀'s levels is off by 9.7%.", "The rates, and the cross sections away from the peak, aren't checked.", "On 23 measured first photoelectron bands of transition metals' compounds (mostly closed shells), G₀W₀ is off by a mean of 0.25 eV (2.6%) and at most 0.7 eV, which passes the limit of 5% that was set beforehand. Their deeper levels aren't checked.", "On 16 measured polarisabilities (of hydrides, halides, three metallocenes and OsO4), ωB97M-V is off by a mean of 0.31 Å³ (3.6%), which passes the limit of 6% that was set beforehand, as do its trends. It had no case like this one, so this counts as unchecked."], "doubts": ["Some of these results are doubtful; see the notes after them."], "vertical_ionisation_energy_eV": {"ωB97M-V": 10.39, "PBE0-D3(BJ)": 10.25, "r²SCAN-D4": 9.93, "B2GP-PLYP-D3(BJ)": 9.81, "CCSD(T)": 10.03}, "Hartree–Fock_orbitals_[binding_eV,kinetic_eV,electrons]": [[12.7, 68.6, 1, "moved to the ionisation energy"], [14.0, 54.6, 1], [14.8, 63.7, 1], [15.5, 64.8, 1], [16.1, 63.6, 1], [16.4, 65.5, 2], [17.0, 70.4, 2], [17.5, 79.1, 3], [18.5, 67.6, 2], [18.5, 87.5, 1], [19.2, 69.6, 3], [19.9, 68.9, 3], [20.1, 74.8, 3], [21.0, 67.0, 1], [35.5, 82.2, 1], [36.4, 82.0, 2], [37.3, 82.2, 1], [43.3, 105.9, 4], [62.6, 54.0, 2], [64.1, 52.8, 1], [65.6, 53.2, 3], [107.0, 39.9, 2], [562.4, 794.7, 4], [716.2, 1013.4, 4]], "BEB_cross_section_Å²": {"12 eV": 0.059, "15 eV": 0.193, "20 eV": 0.96, "30 eV": 3.38, "50 eV": 6.01, "70 eV": 7.13, "100 eV": 7.67, "200 eV": 7.05, "500 eV": 4.65, "1000 eV": 2.96}, "its_peak": {"eV": 113, "Å²": 7.71}, "BEB_rate_coefficient_for_Maxwellian_electrons_m³_per_s": {"kT = 2 eV": {"value": 3.9e-17, "with_the_methods'_highest_and_lowest_ionisation_energies": [3.9e-17, 5.1e-17]}, "kT = 3 eV": {"value": 4.4e-16, "with_the_methods'_highest_and_lowest_ionisation_energies": [4.4e-16, 5e-16]}, "kT = 5 eV": {"value": 4.2e-15, "with_the_methods'_highest_and_lowest_ionisation_energies": [4.2e-15, 4.5e-15]}, "kT = 10 eV": {"value": 3.2e-14, "with_the_methods'_highest_and_lowest_ionisation_energies": [3.2e-14, 3.3e-14]}}, "on_G₀W₀'s_levels": {"G₀W₀_levels_[binding_eV,kinetic_eV,electrons,make-up]": [[10.1, 69.3, 1, "51% Re 5d, 20% F 2p"], [13.2, 66.5, 2, "98% O 2p"], [14.0, 67.2, 3, "73% O 2p, 20% F 2p"], [14.6, 70.8, 1, "64% O 2p, 23% F 2p"], [14.7, 77.1, 2, "57% F 2p, 35% O 2p"], [15.1, 81.4, 3, "70% F 2p, 25% O 2p"], [15.7, 86.9, 1, "95% F 2p"], [16.1, 71.1, 1, "46% F 2p, 39% O 2p"], [16.2, 69.8, 1, "46% O 2p, 37% F 2p"], [16.7, 70.3, 1, "63% F 2p, 20% Re 5d"], [16.8, 61.5, 2, "38% F 2p, 35% Re 5d"], [17.3, 66.9, 3, "43% F 2p, 26% Re 5d"], [17.7, 66.5, 2, "46% F 2p, 30% Re 5d"], [17.7, 76.2, 2, "66% F 2p, 23% Re 5d"], [30.3, 83.7, 3, "81% O 2s"], [30.8, 81.8, 1, "79% O 2s"], [37.1, 107.0, 4, "91% F 2s"], [57.0, 53.7, 3, "97% Re 5p", "DFT's"], [57.8, 53.1, 3, "95% Re 5p", "DFT's"], [95.5, 40.4, 2, "97% Re 5s", "DFT's"], [525.4, 793.9, 4, "100% O 1s", "DFT's"], [674.6, 1012.9, 4, "100% F 1s", "DFT's"]], "BEB_cross_section_Å²": {"12 eV": 0.0744, "15 eV": 0.335, "20 eV": 1.89, "30 eV": 4.78, "50 eV": 7.78, "70 eV": 8.96, "100 eV": 9.44, "200 eV": 8.46, "500 eV": 5.49, "1000 eV": 3.47}, "its_peak": {"eV": 105, "Å²": 9.45}, "BEB_rate_coefficient_for_Maxwellian_electrons_m³_per_s": {"kT = 2 eV": 6.6e-17, "kT = 3 eV": 7.5e-16, "kT = 5 eV": 6.8e-15, "kT = 10 eV": 4.6e-14}, "agreement": "Its first level, at 10.09 eV, is 2% below ωB97M-V's vertical ionisation energy without its spin–orbit shift. Its peak is 23% above that on Hartree–Fock's levels, and its rate at kT = 3 eV is 73% above theirs."}, "in_ωB97M-V": {"dipole_moment_D": 0.43, "mean_polarisability_Å³": 6.39}, "atoms_in_ωB97X-D3(BJ)_Å": "Re 0.000 0.000 0.000; O 0.370 -1.522 -0.601; O -1.628 0.234 0.329; F 0.757 1.386 -0.991; F 1.114 0.531 1.398", "notes_on_the_results": {"doubts": ["ωB97M-V is 0.36 eV from CCSD(T) for the vertical ionisation energy, so the main value is unsure."]}, "run_times": ["ωB97X-D3(BJ) relaxations of a neutral species, with its vibrations, and its single points in four functionals and with spin–orbit coupling, and its ions at that structure, its Hartree–Fock orbitals and its dipole in small fields, in PySCF (5 atoms): 679 s on 4 vCPUs (AMD EPYC).", "ωB97X-D3(BJ) single points of a neutral and its cation, with the neutral's Hartree–Fock orbitals and G0W0 levels, in PySCF (5 atoms): 60 s on 4 vCPUs (AMD EPYC)."]}